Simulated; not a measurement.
{"formula": "Rb2Cd3ZnF12", "space_group": "R-3m", "property": "Bader charges", "method": {"name": "r²SCAN, with Bader's analysis of the density", "program": "our DFT code", "known_error": "In our tests on over 100 crystals, our DFT code's and VASP's mean charges of an element differed by 0.01 e in the median, and by about 0.3 e at most, in perchlorates, where our DFT code's match a calculation with all the electrons."}, "notes": ["A Bader charge is not an oxidation state: in a salt it's usually smaller, and in an alloy it also counts how the atoms share the space.", "Our own script averages the atoms' charges, and gives any maximum of the density on a bond between two like atoms of a non-metal or metalloid to those atoms.", "Electrons between the atoms, as in an electride, count as an atom's unless the density has a maximum there.", "The remaining notes are on the crystal's structure and ground state.", "Without a U, r²SCAN can turn an insulating oxide or halide with moments into a metal.", "r²SCAN can give a metal moments that are too large, or that the real one lacks, and can choose the wrong order."], "caution": "The crystal's structure or ground state is in some doubt; see the notes after the results.", "values": {"mean_charges_e": {"Rb": 0.94, "Cd": 1.59, "Zn": 1.71, "F": -0.7}, "mean_basin_volumes_Å3": {"Rb": 30.3, "Cd": 13.7, "Zn": 7.3, "F": 16.3}}, "structure": {"cell": {"a": 7.745, "c": 18.785}, "sites": [["Rb", "6c", 0, 0, 0.3407], ["Cd", "9d", 0.5, 0, 0.5], ["Zn", "3a", 0, 0, 0], ["F", "18h", 0.1199, 0.8801, 0.9436], ["F", "18h", 0.1295, 0.8705, 0.2065]], "relaxed_in": "r²SCAN", "starting_structure": "a calculated one from the Alexandria database"}, "ground_state": {"method": "r²SCAN", "program": "our DFT code", "energy_above_hull_meV_per_atom": 67, "magnetic_order": "ferromagnetic"}, "notes_on_the_results": {"notes": ["The basins leave out 6% of the cell, where the density is under 0.001 electrons per bohr³.", "The remaining notes are on the crystal's structure and ground state.", "The Zn ions lie on a symmetry axis and, by a rough count from the net moment, may have their d level partly filled. Uniform strains that split it led to no clearly lower state, but no run started from a Jahn–Teller distortion that alternates from ion to ion. So r²SCAN could have missed a gap that needs such a distortion, or an order of the orbitals or charges.", "The ground state's Fermi level lies about 0.5 eV below a gap of about 4.4 eV, with 2 holes between them for every 18 atoms."]}, "run_times": {"this_property": ["Our DFT code, r²SCAN single point with Bader charges (18 atoms, 8×8×8 k-mesh, spin-polarised): 97 s on 16 vCPUs (Intel Xeon)."]}}